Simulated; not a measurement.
{"material": "amorphous Sn₅₆In₄₄ oxide", "family": "amorphous oxide semiconductors", "design": {"base": "Sn", "second": "In", "second_percent": 44, "third": null, "third_percent": 0, "fourth": null, "fourth_percent": 0}, "nominal_atomic_percent": {"In": 15.83, "O": 64.03, "Sn": 20.14}, "method": "One cell of this glass, which learned potentials quenched from the melt and DFT then relaxed. One cell's values scatter about the glass's. Springs kept the hot anions from pairing. So fast a quench leaves more disorder than a real glass has, and the composition may really crystallise or unmix. VASP then calculated the cells in r²SCAN+rVV10 at one k-point, without spin. A cell counts as relaxed if no force is over 0.15 eV/Å. A learned potential proposes how the ions follow a strain or a field, and directions in which it slides are pinned. That can leave one cell's modulus a fifth too high. The moduli are Voigt's averages, an upper bound. Neighbours are counted within 1.32 times the cation's usual distance to its three nearest anions, and their means are over the cations. The mean bond length averages each kind of bond's median. The formation energy is from the elements' crystals and molecules, whose runs had their own cutoff and k-meshes, with no correction. The electrons' responses are plain r²SCAN's. The spectrum is of independent electrons on a finer mesh, with the empty bands raised by HSE06's shift. Tauc's line is fitted where α is 30,000 to 200,000 per cm, and no gap is given where it ends well below the cells' lowest transitions. The index is at 633 nm, from ε∞ in a finite field, with that spectrum's dispersion.", "check_against_measurements": {"summary": "Against measurements on dense films and bulk glasses of oxides and oxynitrides, this method's mean error, and its root-mean-square error in a change, were: density 1% low and 5% (45 cases); Young's modulus 18% low and 21% (29 cases); index 1% high and 3% (34 cases); dielectric constant κ 3% low and 37% (76 cases); Tauc gap 13% low and 23% (31 cases, and 1 with no value). Over amorphous materials of all sorts, they were 1% high and 2% for 50 bond lengths, and 1% high and 13% for 53 coordination numbers. No formation energy or thermal conductivity was compared.", "properties": {"density": {"bar": "met", "least_change_taken_as_resolved": "12%"}, "Young's modulus": {"bar": "missed, with an error in a change of 21% (23% among films), against a bar of 11% and 64% for predicting no change", "least_change_taken_as_resolved": "26%"}, "refractive index": {"bar": "missed, with an error in a change of 4.1% among films, against a bar of 3.5% and 19% for predicting no change", "least_change_taken_as_resolved": "7%"}, "dielectric constant κ": {"bar": "missed, with an error in a change of 37% (45% among films), against a bar of 15% and 90% for predicting no change", "least_change_taken_as_resolved": "57%"}, "mean bond length": {"bar": "missed, with an error in a change of 2.7% among films, against a bar of 2% and 22% for predicting no change", "least_change_taken_as_resolved": "4%"}, "mean coordination number": {"bar": "missed, with an error in a change of 13% (15% among films), against a bar of 10% and 69% for predicting no change", "least_change_taken_as_resolved": "17%"}}}, "atoms_in_the_cell": {"In": 16, "O": 64, "Sn": 20}, "density_g_per_cm3": 6.774, "youngs_modulus_gpa": 116.009, "mean_coordination": 5.778, "mean_bond_length_angstrom": 2.109, "formation_energy_ev_per_atom": -1.766, "bulk_modulus_gpa": 117.952, "shear_modulus_gpa": 43.414, "failures": [], "structure_from_the_learned_potential": {"cubic_cell_side_angstrom": 10.891, "positions_angstrom": {"In": [[1.235, 10.373, 6.102], [10.305, 7.567, 10.075], [4.392, 0.373, 7.878], [0.61, 10.496, 9.219], [2.418, 6.267, 0.045], [8.053, 7.977, 1.455], [2.754, 0.008, 0.945], [1.893, 2.868, 5.904], [8.424, 0.492, 1.406], [4.166, 0.988, 3.927], [7.677, 3.705, 10.179], [4.524, 8.836, 9.836], [10.158, 5.012, 1.931], [6.788, 3.341, 2.717], [9.618, 7.188, 7.015], [1.597, 6.555, 3.989]], "O": [[2.157, 8.456, 5.748], [9.97, 7.018, 1.29], [3.732, 5.291, 1.3], [2.29, 0.928, 4.987], [7.561, 5.779, 0.354], [4.627, 3.106, 3.218], [0.323, 2.655, 4.359], [9.81, 0.965, 9.782], [4.827, 0.598, 1.824], [2.429, 1.63, 2.496], [3.768, 8.994, 0.924], [5.513, 1.688, 5.342], [5.013, 2.253, 8.971], [0.057, 0.619, 7.399], [2.761, 1.793, 7.581], [6.062, 3.702, 0.777], [7.674, 0.438, 7.131], [0.643, 5.864, 10.006], [8.32, 8.247, 10.247], [1.696, 7.044, 1.896], [3.671, 6.706, 4.317], [6.015, 7.546, 2.015], [6.005, 5.306, 3.227], [0.479, 9.175, 0.023], [5.896, 9.742, 8.579], [7.312, 1.599, 10.838], [9.022, 8.935, 6.221], [3.565, 2.656, 0.292], [10.533, 10.763, 4.675], [10.837, 5.342, 3.875], [2.384, 9.922, 7.939], [5.873, 5.134, 5.826], [2.731, 7.774, 9.586], [6.995, 9.872, 1.285], [9.422, 3.677, 0.483], [1.49, 10.195, 2.475], [3.532, 4.204, 6.293], [2.476, 4.401, 3.835], [0.128, 3.745, 6.69], [6.188, 7.867, 5.305], [9.264, 6.061, 8.795], [0.095, 8.555, 8.251], [8.721, 2.47, 5.902], [1.048, 3.84, 1.228], [3.987, 7.108, 7.201], [0.732, 6.261, 7.155], [3.388, 4.821, 9.074], [7.449, 10.144, 4.663], [8.786, 5.618, 5.845], [1.559, 1.047, 10.479], [10.335, 1.344, 1.747], [4.96, 10.002, 6.271], [4.125, 0.095, 10.113], [5.409, 6.965, 10.22], [9.438, 9.606, 2.242], [8.31, 7.485, 3.565], [6.461, 4.954, 8.727], [7.61, 1.532, 3.133], [8.49, 4.361, 3.43], [0.14, 8.145, 3.932], [4.258, 9.684, 3.786], [0.958, 3.239, 9.32], [9.092, 3.384, 8.616], [7.393, 7.52, 7.582]], "Sn": [[5.327, 1.59, 0.01], [9.811, 4.007, 5.011], [4.757, 5.237, 7.636], [0.028, 2.358, 0.064], [0.679, 0.98, 3.342], [4.357, 4.766, 4.504], [4.222, 8.328, 5.387], [5.28, 9.412, 2.127], [2.872, 3.533, 2.024], [9.255, 1.555, 7.81], [0.402, 8.588, 1.952], [2.006, 7.786, 7.735], [7.284, 6.743, 9.381], [6.93, 9.319, 6.782], [9.261, 9.18, 4.263], [5.644, 5.805, 1.073], [7.389, 1.168, 5.15], [2.982, 2.856, 9.249], [10.818, 4.735, 8.455], [7.241, 6.229, 4.678]]}}, "structure_relaxed_by_dft": {"cubic_cell_side_angstrom": 10.867, "positions_angstrom": {"In": [[1.203, 10.319, 6.074], [10.296, 7.571, 10.047], [4.38, 0.386, 7.842], [0.63, 10.485, 9.193], [2.409, 6.229, 0.06], [8.031, 7.952, 1.445], [2.74, 0.005, 0.942], [1.88, 2.855, 5.888], [8.419, 0.475, 1.363], [4.153, 0.975, 3.94], [7.656, 3.695, 10.145], [4.502, 8.821, 9.804], [10.13, 5.018, 1.917], [6.776, 3.314, 2.702], [9.602, 7.177, 6.984], [1.59, 6.542, 4.025]], "O": [[2.146, 8.413, 5.721], [9.959, 7.017, 1.274], [3.724, 5.277, 1.326], [2.274, 0.906, 4.981], [7.559, 5.794, 0.383], [4.621, 3.083, 3.22], [0.311, 2.649, 4.336], [9.785, 0.963, 9.766], [4.822, 0.602, 1.827], [2.414, 1.62, 2.486], [3.755, 8.969, 0.922], [5.51, 1.707, 5.34], [5.008, 2.266, 8.94], [0.061, 0.626, 7.374], [2.745, 1.79, 7.564], [6.049, 3.707, 0.773], [7.662, 0.427, 7.113], [0.64, 5.858, 9.975], [8.311, 8.255, 10.212], [1.699, 7.015, 1.922], [3.669, 6.663, 4.321], [5.992, 7.529, 2.045], [5.989, 5.282, 3.228], [0.506, 9.178, 0.029], [5.879, 9.722, 8.555], [7.295, 1.598, 10.803], [8.989, 8.925, 6.209], [3.564, 2.666, 0.301], [10.478, 10.749, 4.662], [10.814, 5.335, 3.862], [2.392, 9.891, 7.91], [5.878, 5.102, 5.836], [2.717, 7.744, 9.575], [6.973, 9.844, 1.245], [9.399, 3.686, 0.462], [1.491, 10.165, 2.485], [3.526, 4.189, 6.312], [2.467, 4.358, 3.868], [0.125, 3.742, 6.67], [6.175, 7.847, 5.29], [9.241, 6.058, 8.77], [0.098, 8.549, 8.213], [8.708, 2.459, 5.88], [1.051, 3.851, 1.222], [3.991, 7.092, 7.196], [0.746, 6.242, 7.124], [3.379, 4.813, 9.078], [7.406, 10.114, 4.626], [8.768, 5.602, 5.83], [1.573, 1.068, 10.441], [10.322, 1.334, 1.727], [4.942, 9.993, 6.235], [4.114, 0.108, 10.083], [5.398, 6.954, 10.217], [9.419, 9.582, 2.225], [8.295, 7.459, 3.553], [6.451, 4.944, 8.738], [7.617, 1.511, 3.11], [8.473, 4.342, 3.408], [0.13, 8.138, 3.948], [4.229, 9.654, 3.768], [0.949, 3.244, 9.295], [9.067, 3.38, 8.582], [7.357, 7.494, 7.56]], "Sn": [[5.311, 1.598, 0.01], [9.788, 3.998, 4.988], [4.757, 5.217, 7.638], [0.027, 2.365, 0.061], [0.668, 0.973, 3.332], [4.357, 4.73, 4.518], [4.213, 8.306, 5.363], [5.271, 9.397, 2.118], [2.861, 3.524, 2.038], [9.235, 1.55, 7.789], [0.412, 8.563, 1.959], [2.014, 7.756, 7.718], [7.274, 6.743, 9.369], [6.905, 9.298, 6.769], [9.222, 9.164, 4.246], [5.632, 5.797, 1.091], [7.378, 1.16, 5.129], [2.965, 2.843, 9.237], [10.784, 4.731, 8.427], [7.22, 6.209, 4.667]]}}, "run_times": ["melt and quench on the learned potential PET-MAD-S 1.6, 6 runs (100 to 103 atoms): 2,362 to 6,273 s each on 16 vCPUs (AMD EPYC, Intel Xeon).", "r²SCAN+rVV10 relaxation in VASP, 6 runs (100 to 103 atoms): 536 to 5,241 s each on 16 vCPUs (AMD EPYC, Intel Xeon).", "r²SCAN response to a field in VASP, 4 runs (100 to 103 atoms): 1,521 to 3,747 s each on 16 vCPUs (AMD EPYC, Intel Xeon).", "r²SCAN+rVV10 force constants in VASP, 4 runs (100 to 103 atoms): 758 to 1,248 s each on 16 vCPUs (AMD EPYC, Intel Xeon).", "r²SCAN+rVV10 elastic constants in VASP, 6 runs (100 to 103 atoms): 1,371 to 2,514 s each on 16 vCPUs (AMD EPYC, Intel Xeon).", "HSE06 levels in VASP, 4 runs (100 to 103 atoms): 265 to 656 s each on 16 vCPUs (AMD EPYC).", "r²SCAN optical spectrum in VASP, 4 runs (100 to 103 atoms): 1,161 to 2,258 s each on 16 vCPUs (AMD EPYC, Intel Xeon)."]}